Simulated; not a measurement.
{"material": "amorphous SiO₂/largely crystalline HfO₂ with an oxide layer of 50% Sn and 50% W, at 10.9×10¹⁴ cations/cm²", "family": "thinner and thicker dipole layers between amorphous silica and largely crystalline hafnia", "design": {"dopant": "W", "codopant": "Sn", "share": 50, "cations": 12}, "added_cations_1e14_per_cm2": {"Sn": 5.44, "W": 5.44}, "method": "Learned potentials made this structure. NEP89 quenched the two films, and PET-MAD relaxed them, and then, with every mass set to 25 u, melted the middle of the stack at 5000 K, held it at 3200 K for 4.5 ps, cooled it to 1400 K in 9 ps and then to 100 K, and relaxed it. r²SCAN at 500 eV (PAW, Γ point, dipole correction) then relaxed it for up to 12 steps, towards 0.12 eV/Å. Atoms tagged 0 stayed where the potentials put them, and those tagged 2 moved as one body. The undoped stacks' and crystalline oxides' values were calculated beforehand in the DFT code, with the same PAW files. A threshold shift is the vacuum step of a blank, which is the same stack with a layer of HfO₂, less this stack's. The blank's layer has as many cations as this one. What HSE06 adds to the blank is taken from a blank with eight. No cell was tested for whether bonds still join the silica to the hafnia.", "check_against_measurements": "At this dose the method failed its check. With La, Al and Y, mean shifts from the blank were 0.37 V off, where predicting no shift gives 0.29, though the three came out in the measured order. From the stack with no layer, which wasn't the check's zero, they were 0.20 V off. The measured values were interpolated or scaled from other doses, and the other elements and quantities are unchecked at this one. No measured shift was compared for Sn. No measured shift was compared for W.", "limits": "There is no silicon channel, gate metal or fixed charge, and the layer was put at the interface by hand. The potentials have no explicit long-range electrostatics. PET-MAD's energies favour large dipoles more than r²SCAN's do, so it probably exaggerates differences between layers. The slab's free faces can set its gap. The melt's height is fixed by an assumed volume for each oxide, which the added thickness mostly repeats.", "note": "This is one small glass. Its step scatters from glass to glass by 0.6 to 1.2 V, depending on the layer, so only the mean of many is a prediction. A state's shares are as the DFT code divides it among the atoms, and another division would give other shares.", "zero_of_the_shifts": "The blank only adds HfO₂ to HfO₂, which should shift nothing, yet its vacuum step lies 0.41 ± 0.05 V from that of the stack with no layer, for an unknown cause. So the zero of these shifts is unsure by about that much, and those from the blank were mostly more negative than the measured ones.", "threshold_shift_of_all_cells_V": {"mean": -0.424, "standard_error": 0.084, "cells": 115, "mean_from_the_stack_with_no_layer": -0.031}, "r2SCAN": {"vacuum_step_hafnia_less_silica_eV": -1.911, "slab_gap_eV": 3.32, "highest_filled_state_shares": {"O": 0.97, "Si": 0.03, "Hf": 0.0, "Sn": 0.01, "W": 0.0}, "lowest_empty_state_shares": {"O": 0.41, "Si": 0.0, "Hf": 0.04, "Sn": 0.02, "W": 0.54}, "threshold_shift_V": -0.339, "largest_force_left_eV_per_angstrom": 0.632, "dopants": {"Sn": {"effective_coordination_number": 5.41, "oxygen_bond_angstrom": 2.029, "share_of_its_oxygens_on_Si": 0.29, "share_of_its_oxygens_on_Hf": 0.32}, "W": {"effective_coordination_number": 4.25, "oxygen_bond_angstrom": 1.812, "share_of_its_oxygens_on_Si": 0.04, "share_of_its_oxygens_on_Hf": 0.28}}, "Si_O_Si_bridges": 44, "oxygens_on_one_Si": 8, "O_O_bonds": 0}, "structure_from_the_learned_potentials": {"cell_angstrom": [10.5, 10.5, 32.0], "elements": "O O O O O Si Si Si Si O Si Si O O O O O O O O Si Si O O Si Si O O O O Si O O Si Si O O Si O O Si Si Si Si O Si O O O O O O Si Si O O O Si O O O O O Si O O O O O Si O O Hf O Hf Hf Hf Hf O O O O O O O O O O O Hf O O O O O O O O O O O O O O Hf Hf Hf O O O O O Hf Hf Hf O O O O O Hf Hf Hf Hf Hf Hf O Hf O Hf Hf O O O O O Hf Hf O O Hf O O O O O O O O Sn O O O O O O O O W W O O Sn O Sn O O O O W O O O O O O Sn Sn W O O Sn O W O W", "tags": "011010011110010011100101011000111100001111111011100001110000000000111001221111211121211221222121121212211212212121211212122122221122111121222112111111111111111111111111111111111111111111", "positions_angstrom": [[1.5, 6.109, 8.726], [2.526, 2.054, 17.426], [1.045, 10.305, 11.615], [9.453, 1.032, 5.399], [10.196, 8.149, 12.176], [4.208, 8.184, 6.404], [9.647, 2.476, 6.194], [9.341, 6.807, 11.884], [1.002, 8.715, 11.412], [3.761, 9.36, 10.549], [7.218, 4.105, 9.664], [3.072, 6.487, 8.592], [7.533, 4.379, 8.095], [9.62, 5.842, 13.173], [8.498, 3.562, 5.78], [2.8, 2.696, 7.718], [2.394, 1.423, 10.059], [10.482, 4.862, 15.682], [5.21, 7.541, 11.744], [9.347, 2.106, 7.757], [7.524, 4.675, 6.508], [9.746, 4.637, 14.252], [7.769, 8.031, 7.837], [5.583, 0.667, 11.147], [6.704, 9.218, 7.867], [0.224, 7.025, 9.122], [7.753, 7.084, 11.919], [3.265, 4.152, 5.633], [8.193, 6.123, 6.124], [9.105, 8.671, 5.597], [1.689, 3.213, 13.605], [4.541, 5.025, 21.024], [8.965, 0.785, 9.91], [9.176, 2.069, 10.914], [9.963, 10.041, 5.91], [0.976, 9.902, 5.391], [5.645, 8.907, 6.682], [2.952, 1.328, 8.582], [2.528, 10.407, 15.222], [0.22, 3.088, 19.101], [6.324, 6.339, 11.718], [3.745, 7.855, 11.154], [1.435, 1.334, 11.33], [5.536, 2.285, 11.184], [9.787, 6.358, 10.322], [2.338, 2.895, 6.161], [6.294, 2.682, 12.633], [3.614, 6.662, 10.078], [6.576, 5.429, 10.357], [3.351, 7.867, 7.757], [0.69, 3.065, 6.029], [9.98, 10.101, 7.532], [4.397, 5.188, 6.272], [4.974, 10.235, 9.971], [5.99, 9.173, 9.317], [5.857, 5.396, 12.922], [5.934, 4.643, 6.068], [2.359, 10.478, 6.006], [3.961, 5.355, 7.84], [3.424, 9.337, 5.584], [2.252, 0.192, 7.638], [2.692, 1.472, 5.411], [4.458, 0.77, 8.846], [8.807, 7.499, 6.73], [10.143, 7.243, 7.594], [4.354, 6.725, 5.657], [0.801, 8.391, 9.81], [8.513, 3.494, 10.469], [6.194, 2.852, 9.817], [9.003, 0.622, 8.314], [7.481, 0.161, 7.884], [2.336, 7.934, 11.978], [3.977, 5.008, 26.181], [5.127, 3.257, 26.605], [8.295, 8.552, 22.503], [5.618, 3.26, 21.257], [0.287, 6.774, 21.202], [0.381, 10.252, 21.216], [10.377, 3.267, 26.609], [1.631, 10.183, 22.869], [6.924, 8.623, 21.063], [1.646, 3.365, 22.916], [2.685, 3.265, 26.556], [1.606, 1.553, 21.056], [5.448, 5.008, 24.792], [9.406, 3.124, 22.668], [9.887, 4.953, 21.188], [5.447, 8.51, 24.789], [10.374, 10.266, 26.604], [5.704, 10.312, 21.194], [7.932, 10.264, 26.555], [7.974, 8.514, 24.598], [5.448, 1.512, 24.786], [6.862, 3.275, 22.974], [2.683, 10.262, 26.552], [9.366, 6.784, 22.688], [9.784, 8.547, 21.008], [2.727, 1.517, 24.597], [9.914, 6.507, 19.272], [2.725, 8.516, 24.592], [9.586, 1.454, 20.661], [5.124, 10.26, 26.602], [5.122, 6.758, 26.604], [6.976, 4.901, 20.963], [5.756, 6.814, 21.061], [1.313, 10.267, 25.079], [3.016, 1.483, 22.518], [7.976, 5.013, 24.6], [10.373, 6.763, 26.605], [4.201, 6.856, 22.582], [7.931, 6.767, 26.555], [2.882, 10.181, 18.933], [6.566, 3.261, 25.08], [8.22, 1.523, 22.498], [1.316, 3.267, 25.081], [4.212, 10.255, 22.758], [6.854, 6.746, 22.851], [7.977, 1.516, 24.598], [6.884, 10.309, 22.951], [7.934, 3.264, 26.556], [3.072, 5.055, 22.505], [3.975, 8.51, 26.178], [9.226, 8.513, 26.183], [8.286, 4.96, 22.496], [6.562, 6.76, 25.08], [9.229, 5.013, 26.184], [2.681, 6.765, 26.548], [3.98, 1.51, 26.18], [1.626, 6.712, 22.846], [3.389, 4.887, 19.147], [6.564, 10.262, 25.079], [0.197, 8.516, 24.793], [4.16, 3.215, 22.685], [4.133, 8.311, 17.414], [3.972, 6.777, 19.45], [7.362, 0.999, 15.323], [9.229, 1.516, 26.184], [3.12, 8.548, 22.472], [0.199, 1.519, 24.793], [2.726, 5.01, 24.595], [1.311, 6.764, 25.076], [6.68, 9.346, 16.73], [4.283, 1.359, 20.9], [0.197, 5.014, 24.791], [8.252, 0.773, 18.38], [0.337, 10.424, 19.028], [5.693, 0.333, 18.983], [1.633, 7.738, 18.308], [8.071, 5.091, 17.328], [4.636, 3.906, 13.282], [4.2, 3.116, 11.48], [10.2, 1.959, 16.97], [1.954, 4.922, 20.728], [8.751, 1.5, 12.369], [4.16, 2.037, 14.288], [9.429, 10.356, 22.657], [6.626, 2.9, 17.329], [2.128, 4.836, 17.693], [3.207, 1.396, 15.656], [6.323, 4.555, 16.671], [5.057, 5.077, 17.743], [4.648, 0.953, 16.777], [7.748, 2.174, 13.876], [1.771, 2.685, 15.198], [0.439, 3.264, 21.211], [0.139, 3.561, 13.41], [2.734, 4.429, 13.519], [4.905, 8.603, 14.678], [6.321, 6.531, 16.025], [8.452, 6.654, 18.274], [0.251, 2.332, 10.906], [2.03, 1.924, 12.704], [6.924, 6.971, 19.17], [8.798, 7.915, 17.189], [4.424, 8.72, 20.747], [1.863, 8.436, 20.8], [0.917, 3.563, 16.923], [3.946, 1.343, 18.811], [5.491, 8.136, 16.202], [8.293, 3.937, 14.56], [4.467, 3.195, 19.311], [6.652, 0.816, 17.182], [5.486, 4.071, 15.176], [9.89, 1.364, 18.691], [6.863, 1.6, 21.022], [3.031, 8.369, 19.029]]}, "structure_after_r2SCAN": {"cell_angstrom": [10.5, 10.5, 32.0], "elements": "O O O O O Si Si Si Si O Si Si O O O O O O O O Si Si O O Si Si O O O O Si O O Si Si O O Si O O Si Si Si Si O Si O O O O O O Si Si O O O Si O O O O O Si O O O O O Si O O Hf O Hf Hf Hf Hf O O O O O O O O O O O Hf O O O O O O O O O O O O O O Hf Hf Hf O O O O O Hf Hf Hf O O O O O Hf Hf Hf Hf Hf Hf O Hf O Hf Hf O O O O O Hf Hf O O Hf O O O O O O O O Sn O O O O O O O O W W O O Sn O Sn O O O O W O O O O O O Sn Sn W O O Sn O W O W", "tags": "011010011110010011100101011000111100001111111011100001110000000000111001221111211121211221222121121212211212212121211212122122221122111121222112111111111111111111111111111111111111111111", "positions_angstrom": [[1.5, 6.109, 8.726], [2.792, 2.222, 17.415], [1.026, 10.333, 11.603], [9.453, 1.032, 5.399], [10.205, 8.184, 12.174], [4.208, 8.184, 6.404], [9.647, 2.476, 6.194], [9.374, 6.827, 11.889], [1.013, 8.742, 11.401], [3.763, 9.392, 10.548], [7.24, 4.122, 9.658], [3.072, 6.487, 8.592], [7.533, 4.379, 8.095], [9.716, 5.87, 13.175], [8.498, 3.562, 5.78], [2.8, 2.696, 7.718], [2.418, 1.422, 10.068], [10.648, 4.981, 15.695], [5.246, 7.593, 11.688], [9.347, 2.106, 7.757], [7.524, 4.675, 6.508], [9.851, 4.731, 14.311], [7.769, 8.031, 7.837], [5.639, 0.666, 11.128], [6.704, 9.218, 7.867], [0.234, 7.038, 9.117], [7.781, 7.059, 11.961], [3.265, 4.152, 5.633], [8.193, 6.123, 6.124], [9.105, 8.671, 5.597], [1.715, 3.224, 13.611], [4.995, 5.25, 20.877], [9.001, 0.799, 9.909], [9.229, 2.112, 10.866], [9.963, 10.041, 5.91], [0.976, 9.902, 5.391], [5.645, 8.907, 6.682], [2.952, 1.328, 8.582], [2.71, 10.465, 15.33], [0.38, 3.24, 19.008], [6.335, 6.375, 11.687], [3.753, 7.887, 11.144], [1.442, 1.358, 11.32], [5.586, 2.279, 11.151], [9.8, 6.382, 10.33], [2.338, 2.895, 6.161], [6.366, 2.746, 12.576], [3.607, 6.684, 10.082], [6.603, 5.448, 10.347], [3.351, 7.867, 7.757], [0.69, 3.065, 6.029], [9.98, 10.101, 7.532], [4.397, 5.188, 6.272], [4.99, 10.241, 9.965], [5.992, 9.165, 9.315], [5.804, 5.448, 12.876], [5.934, 4.643, 6.068], [2.359, 10.478, 6.006], [3.961, 5.355, 7.84], [3.424, 9.337, 5.584], [2.252, 0.192, 7.638], [2.692, 1.472, 5.411], [4.458, 0.77, 8.846], [8.807, 7.499, 6.73], [10.143, 7.243, 7.594], [4.354, 6.725, 5.657], [0.813, 8.403, 9.804], [8.55, 3.533, 10.448], [6.238, 2.854, 9.793], [9.003, 0.622, 8.314], [7.481, 0.161, 7.884], [2.347, 7.97, 11.981], [4.467, 5.254, 26.023], [5.617, 3.503, 26.448], [8.661, 8.832, 22.333], [6.118, 3.569, 21.103], [0.652, 7.207, 20.912], [0.769, 10.517, 21.12], [10.867, 3.512, 26.452], [2.068, 10.484, 22.776], [7.209, 8.835, 20.932], [2.102, 3.597, 22.782], [3.175, 3.51, 26.398], [1.849, 1.8, 20.949], [5.937, 5.254, 24.634], [9.842, 3.338, 22.323], [10.478, 5.313, 21.126], [5.936, 8.756, 24.631], [10.863, 10.511, 26.447], [6.034, 10.525, 21.028], [8.422, 10.51, 26.397], [8.464, 8.759, 24.44], [5.938, 1.757, 24.629], [7.361, 3.547, 22.807], [3.172, 10.507, 26.394], [9.814, 7.136, 22.491], [10.048, 8.9, 20.768], [3.216, 1.762, 24.439], [9.913, 6.753, 19.216], [3.214, 8.761, 24.435], [9.72, 1.442, 20.446], [5.614, 10.506, 26.444], [5.612, 7.004, 26.446], [7.467, 5.172, 20.791], [6.162, 7.011, 20.897], [1.802, 10.512, 24.921], [3.374, 1.717, 22.356], [8.465, 5.258, 24.442], [10.863, 7.008, 26.448], [4.641, 7.115, 22.396], [8.42, 7.012, 26.397], [3.274, 10.227, 18.574], [7.056, 3.506, 24.922], [8.615, 1.741, 22.319], [1.806, 3.512, 24.923], [4.661, 10.464, 22.644], [7.32, 6.961, 22.702], [8.467, 1.762, 24.441], [7.313, 10.544, 22.778], [8.424, 3.51, 26.399], [3.511, 5.272, 22.332], [4.465, 8.755, 26.02], [9.715, 8.759, 26.025], [8.793, 5.264, 22.33], [7.052, 7.006, 24.923], [9.718, 5.258, 26.026], [3.171, 7.011, 26.39], [4.47, 1.756, 26.023], [2.073, 6.924, 22.591], [3.864, 5.005, 18.932], [7.053, 10.507, 24.922], [0.686, 8.761, 24.635], [4.618, 3.388, 22.454], [4.151, 8.168, 17.172], [4.41, 6.906, 19.36], [7.559, 1.004, 15.153], [9.719, 1.761, 26.026], [3.516, 8.799, 22.35], [0.688, 1.765, 24.635], [3.216, 5.256, 24.437], [1.8, 7.01, 24.919], [6.65, 9.368, 16.53], [4.412, 1.338, 20.667], [0.686, 5.26, 24.633], [8.616, 0.588, 18.051], [0.785, 10.671, 18.856], [6.038, 0.489, 18.84], [1.887, 7.618, 18.736], [8.3, 5.328, 17.143], [4.654, 3.914, 13.206], [4.236, 3.089, 11.44], [10.386, 2.153, 16.891], [2.518, 4.853, 20.526], [8.833, 1.565, 12.336], [4.214, 2.033, 14.155], [9.863, 10.602, 22.597], [7.077, 2.965, 17.132], [2.468, 4.965, 17.588], [3.376, 1.49, 15.625], [6.679, 4.564, 16.401], [5.442, 5.096, 17.524], [4.93, 1.201, 16.651], [7.854, 2.297, 13.805], [1.925, 2.769, 15.212], [0.916, 3.589, 21.007], [0.143, 3.55, 13.516], [2.752, 4.44, 13.44], [4.91, 8.616, 14.446], [6.463, 6.583, 15.717], [8.581, 6.914, 18.065], [0.299, 2.397, 10.868], [2.012, 1.925, 12.716], [7.036, 7.251, 18.922], [8.982, 8.169, 16.986], [4.66, 8.963, 20.494], [2.16, 8.878, 20.798], [1.136, 3.726, 16.956], [4.264, 1.486, 18.668], [5.536, 8.123, 15.943], [8.346, 4.069, 14.638], [4.937, 3.311, 19.24], [6.926, 0.833, 17.019], [5.652, 3.998, 15.05], [10.104, 1.419, 18.568], [7.123, 1.802, 20.905], [3.413, 8.46, 18.942]]}, "run_times": ["melt and quench of 2 cells with the learned potential PET-MAD, 64 runs (186 atoms): 2,515 to 9,291 s each on 4 vCPUs (AMD EPYC, Intel Xeon).", "r²SCAN relaxation, 127 runs (186 atoms): 167 to 864 s each on 16 vCPUs (AMD EPYC, Intel Xeon).", "HSE06 single point, 4 runs (186 atoms): 613 to 890 s each on 16 vCPUs (AMD EPYC)."]}